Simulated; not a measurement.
{"formula": "Ca2Sn3O8", "space_group": "C2/m", "property": "elastic stiffness", "method": {"name": "r²SCAN, from the stresses under strains of about 1% with the atoms relaxed, at 0 K", "program": "dft", "known_error": "In our tests of r²SCAN on semiconductors and insulators without moments, the bulk modulus was typically 6% from the measured one (167 crystals), and the shear modulus 4%, mostly too high (57)."}, "notes": ["The constants are the independent ones, in Voigt's notation, with x along a and y in the plane of a and b.", "The first three moduli are a polycrystal's, as Hill's means of Reuss's and Voigt's bounds, and they give the sound speeds and the Debye temperature. The hydrostatic bulk modulus is a single crystal's, in the limit of zero pressure. The minimum conductivity is Cahill's estimate of what vibrations alone would carry in the same solid fully disordered, at high temperature, and isn't the crystal's.", "An elastically stable crystal can still have unstable vibrations.", "The values leave out spin–orbit coupling.", "The remaining notes are on the crystal's structure and ground state.", "The gap in r²SCAN is typically 20 to 30% too narrow, by our tests."], "structure": {"cell": {"a": 11.362, "b": 6.349, "c": 5.335, "beta": 110.6}, "sites": [["Ca", "4i", 0.2803, 0, 0.8453], ["Sn", "2a", 0, 0, 0], ["Sn", "4h", 0, 0.2619, 0.5], ["O", "4i", 0.1013, 0, 0.4136], ["O", "4i", 0.392, 0, 0.5585], ["O", "8j", 0.1089, 0.2206, 0.8972]], "relaxed_in": "r²SCAN", "starting_structure": "a calculated one from the Materials Project"}, "values": {"bulk_modulus_GPa": 122, "shear_modulus_GPa": 51.3, "young_modulus_GPa": 135, "poisson_ratio": 0.32, "elastically_stable": true, "elastic_constants_GPa": {"C11": 180, "C12": 63.0, "C13": 81.9, "C22": 238, "C23": 104, "C33": 203, "C44": 63.3, "C55": 55.1, "C66": 31.0, "C15": -0.7, "C25": -6.9, "C35": -30.0, "C46": -4.5}, "density_g_per_cm3": 5.2, "hydrostatic_bulk_modulus_GPa": 119, "bulk_modulus_bounds_GPa": [119, 124], "shear_modulus_bounds_GPa": [48.0, 54.7], "universal_anisotropy_index": 0.74, "bulk_over_shear_modulus": 2.37, "young_moduli_along_x_y_z_GPa": [142, 181, 126], "linear_compressibilities_along_x_y_z_per_TPa": [3.62, 2.15, 2.62], "longitudinal_sound_speed_km_per_s": 6.05, "transverse_sound_speed_km_per_s": 3.14, "mean_sound_speed_km_per_s": 3.52, "debye_temperature_K": 436, "minimum_lattice_thermal_conductivity_W_per_m_K": 1.2}, "ground_state": {"method": "r²SCAN", "program": "dft", "energy_above_hull_meV_per_atom": 17, "magnetic_order": "none"}, "run_times": {"this_property": ["r²SCAN relaxation in a fixed cell for the elastic constants, 6 runs (13 atoms, 120 k-points): from 17 s (4 steps) to 47 s (2 steps) on 4 vCPUs, summing to 2.9 min.", "r²SCAN relaxation in a fixed cell for the elastic constants, 2 runs (13 atoms, 120 k-points): 3 s (4 steps) and 3 s (5 steps) on one H100 GPU.", "r²SCAN relaxation in a fixed cell for the elastic constants (13 atoms, 120 k-points, 4 steps): 11 s on 16 vCPUs (AMD EPYC).", "Together these used 14 vCPU-minutes and 7 s of an H100."]}}